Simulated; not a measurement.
{"subject": "2H-MoS₂ with Fe on 4.17% of the Mo sites (7.7×10²⁰ cm⁻³)", "series": ["Dopants on 4.17% of the Mo sites of 2H-MoS₂ (7.7×10²⁰ cm⁻³)", "Fe on Mo in 2H-MoS₂"], "host": {"name": "2H-MoS₂", "space_group": "P6_3/mmc", "conventional_vectors_ang": {"a": [3.173, 0.0, 0.0], "b": [-1.587, 2.748, 0.0], "c": [0.0, 0.0, 12.436]}, "about": "Its lattice was relaxed beforehand in our DFT code, with r²SCAN+rVV10. It's the bulk layered crystal, and not a monolayer. Where the cell has several layers, only one holds a dopant.", "conduction_edge_at": "0.53 of the way from Γ to K", "valence_edge_at": "Γ"}, "cell": {"about": "One neutral dopant in a periodic cell with the undoped lattice, so the dopants form an ordered array, all of them substitutional, with no pairs, clusters or compensating defects. It doesn't show whether so much can be dissolved, or how much of it would be active in a real sample. In particular, one neutral dopant can't form a negative DX centre by taking another's electron.", "formula": "Mo23S48Fe", "nearest_dopants_apart_ang": 11.0, "vectors_ang": [[0.0, 10.992, 0.0], [-9.52, 5.496, 0.0], [0.0, 0.0, 12.436]]}, "structure": {"method": "r²SCAN+rVV10 in VASP 6.6.1 (our patched build), on a k-mesh of 3×3×3, through Γ, with our own optimiser. PBEsol first relaxed 6 starts with no symmetry in a cell of 72 atoms: the dopant on its site, with its neighbours moved out or in, with a bond broken in either of two ways, and shaken. r²SCAN+rVV10 then relaxed the lowest few there, each with the symmetry that it nearly had, and the best once more with no symmetry and a bond stretched. A form with less symmetry is taken only if it's lower by about 0.03 eV. In r²SCAN+rVV10, a dopant whose valence differs from the replaced atom's began with a moment, and unless one is given lost it, or was lower without it. A hybrid's own relaxation, which wasn't run, might trap a carrier that this leaves free.", "known_error": "The search can miss a lower form for a dopant with two or more spare electrons. ", "site": "Mo site, beside 6 S", "point_group": "mm2", "keeps_the_site's_symmetry": false, "dopant's_move_ang": 0.11, "bonds_ang": ["S 2.284", "S 2.284", "S 2.284", "S 2.284", "S 2.312", "S 2.312"], "moment_bohr_magnetons": 2.0, "the_replaced_atom's_bonds_ang": ["S 2.405", "S 2.405", "S 2.405", "S 2.405", "S 2.405", "S 2.405"], "atoms_near_the_dopant_ang": ["Fe 0.000 0.000 0.000", "S 0.112 1.724 1.494", "S 0.112 1.724 -1.494", "S -1.437 -0.959 1.494", "S -1.437 -0.959 -1.494", "S 1.552 -0.896 1.460", "S 1.552 -0.896 -1.460", "Mo -1.474 2.705 0.000", "Mo -3.079 -0.076 0.000", "Mo 1.731 2.715 0.000", "Mo -1.486 -2.857 0.000", "Mo 3.284 -0.028 0.000", "Mo 1.666 -2.830 0.000", "S -3.064 1.769 1.552", "S -3.064 1.769 -1.552", "S 0.099 -3.737 1.564", "S 0.099 -3.737 -1.564", "S 3.286 1.783 1.564", "S 3.286 1.783 -1.564"], "other_forms": [{"energy_over_it_eV": 0.09, "site": "Mo site, beside 6 S", "point_group": "-6m2", "keeps_the_site's_symmetry": true, "dopant's_move_ang": 0.0, "bonds_ang": ["S 2.299", "S 2.299", "S 2.299", "S 2.299", "S 2.299", "S 2.299"], "moment_bohr_magnetons": 2.0}, {"energy_over_it_eV": 0.09, "site": "Mo site, beside 6 S", "point_group": "-6m2", "keeps_the_site's_symmetry": true, "dopant's_move_ang": 0.0, "bonds_ang": ["S 2.422", "S 2.422", "S 2.422", "S 2.422", "S 2.422", "S 2.422"], "moment_bohr_magnetons": 2.01}, {"energy_over_it_eV": 0.18, "site": "Mo site, beside 6 S", "point_group": "mm2", "keeps_the_site's_symmetry": false, "dopant's_move_ang": 0.24, "bonds_ang": ["S 2.225", "S 2.225", "S 2.312", "S 2.312", "S 2.312", "S 2.312"]}], "notes": ["Another site or form lies close, and the other methods might prefer it."]}, "lattice_strain": {"method": "r²SCAN+rVV10 in VASP 6.6.1 (our patched build): the doped cell's stress, less the undoped cell's and corrected for the plane waves' cutoff and the forces left on its atoms, over the host's stiffness. This is the strain that would free the cell, to first order, averaged over the dopant's orientations. It includes the free carriers' own effect. The bands below are at the undoped lattice, and the gap's further change is the undoped host's under this strain, in r²SCAN+rVV10.", "known_error": "Against measured lattices, for 17 dopants in Si, Ge, diamond, GaAs, GaSb and two oxides, the median error in the strain over the dopants' density was 0.25 Å³, or 9%, with every sign right, which passed our check. In those oxides, Nb's in SrTiO₃ was 1% too large, and Sn's in In₂O₃ 37% too small. It has no layered host.", "mean_linear_strain_percent": -0.072, "by_axis_percent": {"across c": -0.006, "along c": -0.203}, "linear_strain_over_the_dopants'_density_ang3": -0.94, "gap's_further_change_eV": -0.011}, "bands": {"method": "Each method is a self-consistent run in VASP 6.6.1 (our patched build) on the structure above, with a Gaussian smearing of 0.08 eV and no spin–orbit coupling. Our own script unfolds its orbitals by projecting them on the host's Bloch states. A doped cell's band edge is where most of the weight of the host's edge state has gone, so the dopant's own states may lie in the gap beyond it. Where the dopant splits degenerate states, an edge or valley is the mean of those that fold onto one k-point of the cell. Changes are from the same cell with no dopant, and an edge's own shift is against the mean potential at the cores of the host's atoms beyond the dopant's neighbours. A share on an atom is that of the weight within all the atoms' spheres. Carriers count as free where over half of their orbital (or 35%, if that gives a whole number of them) lies on the host's few states nearest the edge, or nearly all on its nearest dozen, and the edge itself holds some. Two filled orbitals that share one such state evenly count as one. The plane waves reach 430 eV, with the PAW files Fe_pv, Mo_sv and S_GW. Levels are from the doped cell's valence edge, and their ranges are over the k-points that were run. The dopant's own are the states with over a quarter of their weight on it, within the energies that were looked at.", "known_error": "Which of a dopant's carriers are bound, and its own levels, weren't checked against measurements, and one dopant in a cell can't be a mixture of charge states. Mo on 6.25% of In₂O₃'s In sites has no free electrons here in HSE06, though measured Mo-doped films have 2 to 5×10²⁰ cm⁻³. In our tests on F in ZnO and Al in Si, a cutoff of 620 eV with finer grids moved the meta-GGAs' change of gap, Fermi level and mass by at most 1%. For Al in 54 atoms of Si, a finer k-mesh moved HSE06's by 3%, 1% and under 1%. The array's shape matters. For 147 dopants in two shapes of cell, scaled to one concentration, r²SCAN's change of gap differed by a median of 0.012 eV (28% of it), and for one in ten by over 0.04 eV, or more than its own size. ", "r²SCAN, a meta-GGA": {"k_mesh": "3×3×3, through Γ", "spin": "It was started with a moment, and the array's moments are all parallel. An edge's level is the two spins' mean.", "outcome": "It gives no free carriers.", "moment_bohr_magnetons": {"cell": 2.0, "in_the_dopant's_sphere": 1.53, "in_its_neighbours'": -0.07}, "undoped_gap_eV": 1.03, "gap_change_eV": 0.005, "conduction_edge": {"shift_eV": 0.004, "weight_kept_percent": 80, "on_the_dopant_percent": 5.9, "split_in_the_minority_spin_between": [{"shift_eV": -0.189, "weight_percent": 23}, {"shift_eV": 0.025, "weight_percent": 58}, {"shift_eV": 0.258, "weight_percent": 14}], "minority_spin_over_majority_eV": -0.081}, "valence_edge": {"shift_eV": -0.001, "weight_kept_percent": 70, "on_the_dopant_percent": 8.3, "split_in_the_majority_spin_between": [{"shift_eV": -0.402, "weight_percent": 21}, {"shift_eV": 0.039, "weight_percent": 70}], "minority_spin_over_majority_eV": -0.081}, "gap_between_the_cell's_filled_and_empty_bands_at_the_k_points_run_eV": 0.275, "next_valleys": [{"band": "conduction", "at": "K", "from_the_edge_when_undoped_eV": 0.065, "change_eV": -0.035}], "impurity_bands_in_the_gap": [{"spin": "majority", "mean_eV": 0.59, "range_eV": [0.32, 0.84], "filled_percent": 0, "on_the_dopant_percent": 36, "on_its_neighbours_percent": 32, "can_hold_electrons": 3}, {"spin": "minority", "mean_eV": 0.84, "range_eV": [0.49, 0.96], "filled_percent": 0, "on_the_dopant_percent": 44, "on_its_neighbours_percent": 10, "can_hold_electrons": 3}], "dopant's_own_levels": [{"shell": "d", "lies": "in the gap", "spin": "majority", "mean_eV": 0.7, "range_eV": [0.54, 0.84], "filled_percent": 0, "on_the_dopant_percent": 45}, {"shell": "d", "lies": "in the conduction band", "spin": "minority", "mean_eV": 1.04, "range_eV": [0.49, 1.56], "filled_percent": 0, "on_the_dopant_percent": 46}], "energies_looked_at_eV": [-1.2, 2.0], "notes": ["The cell's own gap is narrower than that between these edges, since other states lie between them."]}, "TASK, a meta-GGA made for band gaps": {"k_mesh": "3×3×3, through Γ", "spin": "It was started with a moment, and the array's moments are all parallel. An edge's level is the two spins' mean.", "outcome": "It gives no free carriers.", "moment_bohr_magnetons": {"cell": 2.0, "in_the_dopant's_sphere": 2.07, "in_its_neighbours'": -0.27}, "undoped_gap_eV": 1.226, "gap_change_eV": -0.012, "conduction_edge": {"shift_eV": 0.004, "weight_kept_percent": 80, "on_the_dopant_percent": 6.7, "split_in_the_minority_spin_between": [{"shift_eV": -0.131, "weight_percent": 15}, {"shift_eV": -0.017, "weight_percent": 29}, {"shift_eV": 0.041, "weight_percent": 30}, {"shift_eV": 0.215, "weight_percent": 14}], "minority_spin_over_majority_eV": -0.076}, "valence_edge": {"shift_eV": 0.016, "weight_kept_percent": 65, "on_the_dopant_percent": 6.8, "split_in_the_majority_spin_between": [{"shift_eV": -0.429, "weight_percent": 22}, {"shift_eV": 0.045, "weight_percent": 65}, {"shift_eV": 0.392, "weight_percent": 9}], "minority_spin_over_majority_eV": -0.058}, "gap_between_the_cell's_filled_and_empty_bands_at_the_k_points_run_eV": 0.254, "next_valleys": [{"band": "conduction", "at": "K", "from_the_edge_when_undoped_eV": -0.071, "change_eV": -0.037}], "impurity_bands_in_the_gap": [{"spin": "majority", "mean_eV": 0.39, "range_eV": [0.28, 0.5], "filled_percent": 0, "on_the_dopant_percent": 29, "on_its_neighbours_percent": 38, "can_hold_electrons": 3}, {"spin": "minority", "mean_eV": 0.82, "range_eV": [0.62, 0.91], "filled_percent": 0, "on_the_dopant_percent": 43, "on_its_neighbours_percent": 7, "can_hold_electrons": 1}, {"spin": "minority", "mean_eV": 1.07, "range_eV": [0.98, 1.11], "filled_percent": 0, "on_the_dopant_percent": 52, "on_its_neighbours_percent": 9, "can_hold_electrons": 1}], "dopant's_own_levels": [{"shell": "d", "lies": "in the gap", "spin": "majority", "mean_eV": 0.4, "range_eV": [0.3, 0.5], "filled_percent": 0, "on_the_dopant_percent": 38}, {"shell": "d", "lies": "in the gap", "spin": "minority", "mean_eV": 1.03, "range_eV": [0.62, 1.19], "filled_percent": 0, "on_the_dopant_percent": 49}, {"shell": "d", "lies": "in the conduction band", "spin": "minority", "mean_eV": 1.67, "range_eV": [1.57, 1.78], "filled_percent": 0, "on_the_dopant_percent": 55}], "energies_looked_at_eV": [-1.2, 2.1], "notes": ["The cell's own gap is narrower than that between these edges, since other states lie between them.", "In this method the undoped conduction band has another state 0.07 eV further into the gap than the edge that is followed, and so a narrower gap than is given."]}, "LAK, a meta-GGA made for gaps and bonding": {"k_mesh": "3×3×3, through Γ", "spin": "It was started with a moment, and the array's moments are all parallel. An edge's level is the two spins' mean.", "outcome": "It gives no free carriers.", "moment_bohr_magnetons": {"cell": 2.0, "in_the_dopant's_sphere": 1.75, "in_its_neighbours'": -0.13}, "undoped_gap_eV": 1.08, "gap_change_eV": 0.021, "conduction_edge": {"shift_eV": 0.006, "weight_kept_percent": 80, "on_the_dopant_percent": 7.1, "split_in_the_minority_spin_between": [{"shift_eV": -0.167, "weight_percent": 9}, {"shift_eV": -0.098, "weight_percent": 20}, {"shift_eV": 0.022, "weight_percent": 56}, {"shift_eV": 0.276, "weight_percent": 12}], "minority_spin_over_majority_eV": -0.074}, "valence_edge": {"shift_eV": -0.016, "weight_kept_percent": 72, "on_the_dopant_percent": 7.7, "split_in_the_majority_spin_between": [{"shift_eV": -0.46, "weight_percent": 16}, {"shift_eV": 0.005, "weight_percent": 72}, {"shift_eV": 0.412, "weight_percent": 8}], "minority_spin_over_majority_eV": -0.041}, "gap_between_the_cell's_filled_and_empty_bands_at_the_k_points_run_eV": 0.317, "next_valleys": [{"band": "conduction", "at": "K", "from_the_edge_when_undoped_eV": 0.04, "change_eV": -0.034}], "impurity_bands_in_the_gap": [{"spin": "majority", "mean_eV": 0.57, "range_eV": [0.34, 0.8], "filled_percent": 0, "on_the_dopant_percent": 34, "on_its_neighbours_percent": 33, "can_hold_electrons": 3}, {"spin": "minority", "mean_eV": 0.73, "range_eV": [0.55, 0.82], "filled_percent": 0, "on_the_dopant_percent": 36, "on_its_neighbours_percent": 7, "can_hold_electrons": 1}], "dopant's_own_levels": [{"shell": "d", "lies": "in the gap", "spin": "majority", "mean_eV": 0.65, "range_eV": [0.49, 0.8], "filled_percent": 0, "on_the_dopant_percent": 44}, {"shell": "d", "lies": "in the gap", "spin": "minority", "mean_eV": 0.98, "range_eV": [0.55, 1.14], "filled_percent": 0, "on_the_dopant_percent": 45}, {"shell": "d", "lies": "in the conduction band", "spin": "minority", "mean_eV": 1.67, "range_eV": [1.55, 1.81], "filled_percent": 0, "on_the_dopant_percent": 53}], "energies_looked_at_eV": [-1.2, 2.1], "notes": ["The cell's own gap is narrower than that between these edges, since other states lie between them."]}, "no_result": {"HSE06": "It wasn't run in this cell."}, "agreement": "The methods agree on the number of free carriers. At the undoped lattice the gap changes by no more than 0.01 eV in r²SCAN, and narrows in TASK, and widens in LAK."}, "run_times": ["PBEsol relaxation of a doped cell in VASP, 6 runs (72 atoms): 934 to 1,784 s each on 16 vCPUs (AMD EPYC, Intel Xeon).", "r²SCAN+rVV10 relaxation of a doped cell in VASP, 5 runs (72 atoms): 1,793 to 7,364 s each on 32 vCPUs (AMD EPYC, Intel Xeon).", "r²SCAN bands of the doped cell in VASP (72 atoms): 1,411 s on 32 vCPUs (AMD EPYC).", "r²SCAN bands of the undoped cell in VASP (72 atoms): 715 s on 32 vCPUs (AMD EPYC).", "TASK bands of the doped cell in VASP (72 atoms): 1,790 s on 32 vCPUs (Intel Xeon).", "TASK bands of the undoped cell in VASP (72 atoms): 921 s on 32 vCPUs (Intel Xeon).", "LAK bands of the doped cell in VASP (72 atoms): 2,446 s on 32 vCPUs (AMD EPYC).", "LAK bands of the undoped cell in VASP (72 atoms): 713 s on 32 vCPUs (Intel Xeon).", "r²SCAN+rVV10 stress of the doped cell in VASP (72 atoms): 4,071 s on 32 vCPUs (Intel Xeon).", "r²SCAN+rVV10 stress of the undoped cell in VASP (72 atoms): 1,095 s on 32 vCPUs (AMD EPYC)."]}